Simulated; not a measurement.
{"formula": "Na2LiMnBr6", "space_group": "P1", "property": "magnetic ground state among collinear orders", "method": {"name": "r²SCAN+U+rVV10 (U = 1.7 eV on Mn)", "program": "dft", "known_error": "On oxides and halides with a U in our tests, it told rightly whether a magnet has a net moment or is an antiferromagnet in 158 of 184, missed measured ordered moments by 0.3 μB on average, and gave an order to 10 of 11 that really have none. Its competing phases and elements may have used any of our builds. Put on one zero, their energies agreed within 0.13 meV per atom in nine of ten, but about one magnetic run in fifty ended in another state."}, "notes": ["The moments are spins alone, and a site's is that within a sphere whose radius is about 0.4 of its atom's shortest bond.", "A label such as Br2 counts that element's sites, in the structure's order.", "In our tests on five chlorides and bromides, the gap in r²SCAN with a U was up to 1.5 eV too narrow."], "caution": "Some of these results are doubtful; see the notes after them.", "values": {"magnetic_order": "ferromagnetic", "kind_of_order_is_decided_in_this_method": true, "net_moment_μB_per_formula_unit": 4.0, "magnetisation_T": 0.18, "site_moments_μB": {"Mn": 4.06, "Br2": -0.06, "Br3": -0.07, "Br5": -0.07, "Br6": -0.07}, "list_of_orders": [{"order": "parallel spins", "energy_meV_per_magnetic_atom": 0}, {"order": "spins opposed in all of the Mn–Mn pairs at 6.91 Å, none at 7.06 Å and none at 7.15 Å", "energy_meV_per_magnetic_atom": 2.4}, {"order": "spins opposed in none of the Mn–Mn pairs at 6.91 Å, all at 7.06 Å and none at 7.15 Å", "energy_meV_per_magnetic_atom": 2.4}, {"order": "spins opposed in all of the Mn–Mn pairs at 6.91 Å, half at 7.06 Å and none at 7.15 Å", "energy_meV_per_magnetic_atom": 3.1}]}, "structure": {"cell": {"a": 6.911, "b": 7.149, "c": 7.06, "alpha": 63.92, "beta": 62.19, "gamma": 62.54}, "sites": [["Na", "1a", 0, 0, 0], ["Na", "1a", 0.476, 0.5328, 0.4713], ["Li", "1a", 0.2545, 0.1595, 0.2766], ["Mn", "1a", 0.7881, 0.6114, 0.7915], ["Br", "1a", 0.0436, 0.8679, 0.4263], ["Br", "1a", 0.1475, 0.3756, 0.9005], ["Br", "1a", 0.4418, 0.8416, 0.6712], ["Br", "1a", 0.553, 0.337, 0.1598], ["Br", "1a", 0.6659, 0.8455, 0.0301], ["Br", "1a", 0.8981, 0.3546, 0.575]], "relaxed_in": "r²SCAN+U+rVV10 (U = 1.7 eV on Mn)", "starting_structure": "a calculated one from the Alexandria database"}, "ground_state": {"method": "r²SCAN+U+rVV10", "program": "dft", "energy_above_hull_meV_per_atom": 70}, "notes_on_the_results": {"notes": ["By their coarse meshes of k-points, the list's energies can be several meV off.", "This is the lowest state found from nine collinear starts. The list's distances and energies, per Mn, are from rougher runs with fewer k-points, on the structure relaxed from parallel spins. With the full k-points, and relaxed only where that promised a gain, the best other state (spins opposed in none of the pairs at 6.91 Å, all at 7.06 Å and none at 7.15 Å) lies 2.4 meV per Mn higher. The list leaves out further states, from +3.7 up.", "The electrons with a U may settle in several states, and this is the lowest that a search found in this cell."]}}